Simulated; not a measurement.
{"property": "XPS core-level shifts at a defect", "host": "wurtzite AlN", "formula": "AlN", "space_group": "P6_3mc", "defect": "B on a site of Al next to Hf on a site of Al", "symbol": "B_Al–Hf_Al(-1)", "charge": -1, "series": ["Core-level shifts of Hf in wurtzite AlN", "Core-level shifts of B in wurtzite AlN", "Core-level shifts of the host's atoms around a guest on a site of Al next to Hf on a site of Al in wurtzite AlN"], "method": "Every value is calculated by DFT, and not measured, in the plane-wave PAW program VASP 6.6.1. The cell has 160 sites, on a lattice from r²SCAN in our DFT code, with one mean-value k-point, a cutoff of 410 eV and the PAW files Al_GW, B_GW, Hf_sv_GW and N. The start is the lowest state of this charge in an earlier search of many sites, shapes and spins, in r²SCAN and HSE06. Its relaxation is in the meta-GGA r²SCAN, as a closed shell. That state's bonds, charges and core levels are used to choose at most three atoms, within 5.5 Å of the defect. On that structure, r²SCAN, the screened hybrid HSE06 and the GGA PBEsol give each one's binding energy as the difference of two total energies (ΔSCF), without and with a whole core hole. Its electron leaves the cell, the valence electrons relax, and the atoms and the other core electrons are held. The hole has no spin, and there is no spin–orbit coupling. Such an energy holds a constant of the PAW file, so only its shift is given, from a reference in the same supercell. Our own code aligns each cell with the perfect one by its far atoms' core levels, and takes out the potential of a charged defect's images, as Kumagai and Oba's point charges (Phys. Rev. B 89, 195205) in the crystal's calculated static permittivity. Bader charges are from critic2, with the smooth valence density summed in the whole density's basins, so they can differ from all-electron ones. The warm-ups start from neutral atoms' density, which in a charged cell draws a harmless warning from VASP's mixer (BRMIX).", "definitions": "A positive shift is to a higher binding energy. It's that between two peaks of one sample, with one Fermi level, in the limit of few defects. A defect that moves the Fermi level also moves all the peaks together, which isn't counted. A charged defect's own potential is counted, with no screening by free carriers or by a nearby defect of the other sign. The initial-state part is from the Kohn–Sham core level in the ground state, and the screening part is the rest, which is negative where the electrons screen the hole better than at the reference. The final state is the one that an SCF with a closed shell reached, and there are no satellites, widths or intensities. Few atoms lie beside a dilute defect, so a shift doesn't show that its peak could be seen. A small v is a vacancy.", "lab_check": "This method missed its lab check, whose mark was a mean miss of 25%. On 36 shifts of a host's atom with one or two known bonds changed, r²SCAN's mean miss was 0.63 eV, or 56% of the measured shifts' mean size (59% in HSE06 and 52% in PBEsol). Of the 34 that were measured at 0.3 eV or more, it gave 33 the right sign and 1 almost no shift, but it gave the smaller shift of Si–H in silicon the wrong sign. All are lines of O, C, Si, Ge or As, so no metal's line was checked, and none was measured at a lone defect in a bulk crystal. They are of the same bond at a surface, at an interface or in a film, where its strain, screening and charge differ. Our shift was too large in 13 of the 14 where our defect was charged (mostly O–H), and too small in 15 of the 22 where it was neutral. On 6 shifts between two forms of a guest, mostly in heavily doped or implanted samples, r²SCAN's mean miss was 2.55 eV (89%), with every sign right. Most of that miss is from two shifts in SiO₂ between forms of opposite charge, which it made about 2.5 times too large.", "known_error": "In our tests in r²SCAN, a cell about twice as large moved 35 shifts at 16 charged defects by a mean 0.02 eV (1.5% of their mean size) and at most 0.08, and 12 shifts at 6 neutral ones by a mean 0.04 eV (6%) and at most 0.15, at a deep defect in silicon. A cutoff of 600 eV with harder PAW files for the light elements moved 20 shifts by a mean 0.01 eV (0.7%). Like atoms' core levels in the perfect cells differ by up to 0.04 eV, and mostly by under 0.01, so a shift of under 0.1 eV means little. Searching 61 defects again, with three times the random moves, found a lower state at 7 of their 183 stable charges (4%).", "notes": ["In the search for starts, another spin was too close to this closed shell to tell which is lower.", "In our tests on a few gas molecules, this PAW file for Hf, with its frozen core, made Hf 4f shifts from the HfO₂ molecule's line about 0.3 eV (19%) larger than all-electron ΔSCF's in PySCF.", "In our test on one pair of gas molecules, the frozen core of this PAW file for B made the B 1s shift 7% larger than all-electron ΔSCF's in PySCF."], "lines": [{"line": "Hf 4f", "atom": "Hf1", "which": "the defect's own Hf", "neighbours_in_r²SCAN": "4 N at 2.02 to 2.16 Å and 1 B at 2.35 Å", "Bader_charge_in_r²SCAN_e": 2.1, "against": "the line of Hf_Al(+1) in the same crystal", "shift_eV": {"r²SCAN": -1.86, "HSE06": -1.89, "PBEsol": -1.74}, "agreement_between_methods": "The three methods agree on the sign. They span 0.15 eV, or 8% of their mean size.", "parts_in_r²SCAN_eV": {"initial_state": -1.69, "screening": -0.17}, "alignment_and_images_included_in_r²SCAN_eV": -0.85, "reference_sites_in_r²SCAN": [{"neighbours": "5 N at 2.02 to 2.92 Å", "Bader_charge_e": 2.23}]}, {"line": "B 1s", "atom": "B2", "which": "the defect's own B", "neighbours_in_r²SCAN": "3 N at 1.66 to 1.67 Å, 1 Al at 2.32 Å and 1 Hf at 2.35 Å", "Bader_charge_in_r²SCAN_e": 1.03, "against": "the line of B_Al(0) in the same crystal", "shift_eV": {"r²SCAN": -2.8, "HSE06": -2.82, "PBEsol": -2.61}, "agreement_between_methods": "The three methods agree on the sign. They span 0.21 eV, or 8% of their mean size.", "parts_in_r²SCAN_eV": {"initial_state": -2.31, "screening": -0.49}, "alignment_and_images_included_in_r²SCAN_eV": -0.3, "reference_sites_in_r²SCAN": [{"neighbours": "4 N at 1.66 to 1.68 Å", "Bader_charge_e": 2.13}]}, {"line": "N 1s", "atom": "N5", "which": "the N whose bonds the defect changes most, or one of several such, which is on or near a site of its own, 1.7 Å from the nearest part of the defect", "neighbours_in_r²SCAN": "1 B at 1.67 Å, 2 Al at 1.89 Å and 1 Hf at 2.07 Å", "Bader_charge_in_r²SCAN_e": -2.12, "against": "the line of N in the perfect crystal", "shift_eV": {"r²SCAN": -0.49, "HSE06": -0.47, "PBEsol": -0.41}, "agreement_between_methods": "The three methods agree on the sign. They span 0.08 eV, or 18% of their mean size.", "parts_in_r²SCAN_eV": {"initial_state": -0.13, "screening": -0.36}, "alignment_and_images_included_in_r²SCAN_eV": -0.35, "reference_sites_in_r²SCAN": [{"neighbours": "4 Al at 1.89 to 1.90 Å", "Bader_charge_e": -2.4}]}], "structure_in_r²SCAN": {"shape": "One Hf lies on a 4-fold site of Al, with 4 N at 2.02 to 2.16 Å and 1 B at 2.35 Å. One B lies 0.85 Å from a 4-fold site of Al, with 3 N at 1.66 to 1.67 Å, 1 Al at 2.32 Å and 1 Hf at 2.35 Å. Those two atoms are 2.36 Å apart.", "largest_force_eV_per_Å": 0.03, "triplet_above_the_closed_shell_at_this_structure_and_k_point_eV": 1.75, "nearest_and_most_shifted_atoms": {"columns": "atom, x, y and z (Å from the defect's middle), Bader charge (e), and initial-state shift (eV; Al 2p, B 1s, Hf 4f and N 1s) from its own site in the perfect crystal, or for one of the defect's own atoms from its reference", "rows": ["Hf1 -0.711 0.927 -0.145 +2.10 -1.69", "B2 0.711 -0.927 0.145 +1.03 -2.31", "N3 2.156 -0.920 -0.663 -2.33 -0.35", "N4 0.714 -1.642 1.645 -2.33 -0.18", "N5 -0.709 -1.062 -0.715 -2.12 -0.13", "N6 0.846 2.033 -0.815 -2.20 -0.49", "N7 -0.873 1.008 1.926 -2.22 -0.20", "N8 -2.541 1.909 -0.745 -2.28 -0.42", "Al9 2.150 0.880 -0.050 +2.39 -0.61", "Al10 2.253 -0.818 2.368 +2.39 -0.40", "Al11 -0.825 -0.833 2.383 +2.39 -0.26", "N12 -0.843 0.933 -3.113 -2.40 +0.11", "N13 0.709 -3.778 -0.748 -2.31 -2.15", "N14 2.287 0.992 1.855 -2.40 -0.52", "Al15 0.751 1.890 -2.673 +2.40 -0.28", "Al16 -0.804 -0.933 -2.599 +2.39 -0.30", "N17 0.719 -1.786 -3.228 -2.40 -0.61", "Al18 0.709 -3.565 -2.538 +2.40 -0.96", "Al19 2.242 -4.454 -0.131 +2.40 -1.06", "Al20 -0.831 -4.454 -0.140 +2.40 -1.04", "N21 -0.865 -4.436 -3.207 -2.40 -0.52", "N22 2.273 -4.443 -3.212 -2.40 -0.53"]}, "references": {"B_Al(0)": "One B lies on a 4-fold site of Al, with 4 N at 1.66 to 1.68 Å.", "Hf_Al(+1)": "One Hf lies on a 4-fold site of Al, with 5 N at 2.02 to 2.92 Å."}, "primitive_cell_Å": ["3.1071 0.0000 0.0000", "-1.5536 2.6908 0.0000", "0.0000 0.0000 4.9789"], "supercell_matrix": [[-4, 0, 0], [1, -2, 2], [2, 5, 0]], "nearest_image_Å": 12.4}, "run_times": ["r²SCAN relaxation in VASP, with core levels and a triplet's single point, 3 runs (160 atoms): 486 to 933 s each on 16 vCPUs (AMD EPYC, Intel Xeon).", "r²SCAN relaxation of the perfect cell in VASP, with core levels (160 atoms): 205 s on 16 vCPUs (AMD EPYC).", "r²SCAN single point in VASP, and its Bader charges in critic2, 4 runs (160 atoms): 183 to 316 s each on 16 vCPUs (AMD EPYC, Intel Xeon).", "r²SCAN single points without a core hole and with each, in VASP, from a semilocal warm-up, 4 runs (160 atoms): 305 to 766 s each on 16 vCPUs (AMD EPYC, Intel Xeon).", "HSE06 single point without a core hole, in VASP, from a semilocal warm-up, 4 runs (160 atoms): 448 to 764 s each on 16 vCPUs (AMD EPYC, Intel Xeon).", "HSE06 single point with a core hole, in VASP, from a semilocal warm-up, 6 runs (160 atoms): 394 to 740 s each on 16 vCPUs (AMD EPYC, Intel Xeon).", "PBEsol single points without a core hole and with each, in VASP, from a semilocal warm-up, 4 runs (160 atoms): 100 to 407 s each on 16 vCPUs (AMD EPYC, Intel Xeon).", "PBEsol single point without a core hole, in VASP, from a semilocal warm-up (160 atoms): 59 s on 16 vCPUs (Intel Xeon)."]}